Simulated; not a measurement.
{"formula": "K4ZrO4", "space_group": "P-1", "property": "effective masses", "method": {"name": "r²SCAN without spin–orbit coupling or phonons, as the bare bands' conductivity masses, averaged over each edge's carriers at 300 K", "program": "The DFT code and BoltzTraP2 26.3.1", "known_error": "We have no test on bands as narrow as its holes', whose masses depend strongly on the functional, and whose real carriers often hop as small polarons, while in our tests the electrons' masses of 12 semiconductors were 8% off HSE06's."}, "notes": ["A carrier's mass is the harmonic mean over directions.", "The distance to the next band is the least at one k-point, among the states within 0.1 eV of the edge.", "A density-of-states mass gives the effective density of states at 300 K, and can lie under the conductivity mass where a band isn't parabolic.", "Coordinates of k are in the reciprocal axes of the conventional cell.", "The remaining notes are on the crystal's structure and ground state.", "The gap in r²SCAN is typically 20 to 30% too narrow, by our tests."], "structure": {"cell": {"a": 6.554, "b": 6.543, "c": 9.803, "alpha": 71.9, "beta": 80.4, "gamma": 67.22}, "sites": [["K", "2i", 0.2264, 0.457, 0.1124], ["K", "2i", 0.2387, 0.2593, 0.5214], ["K", "2i", 0.2678, 0.9036, 0.3268], ["K", "2i", 0.2715, 0.0151, 0.9406], ["Zr", "2i", 0.2794, 0.655, 0.7442], ["O", "2i", 0.0354, 0.7929, 0.8741], ["O", "2i", 0.1479, 0.6548, 0.5774], ["O", "2i", 0.4598, 0.3434, 0.8573], ["O", "2i", 0.4672, 0.8458, 0.694]], "relaxed_in": "r²SCAN", "starting_structure": "a calculated one from the Materials Project"}, "values": {"electron_mass_mₑ": 0.56, "electron_masses_by_direction_mₑ": {"at 25° from the normal to the bc plane": 0.52, "at 22° from the normal to the ac plane": 0.56, "at 4° from [101]": 0.62}, "electron_density_of_states_mass_mₑ": 0.56, "effective_density_of_conduction_states_at_300_K_per_cm3": 1e+19, "conduction_bottom_at": "Γ", "distance_to_the_next_conduction_band_eV": 1.16, "hole_mass_mₑ": 14, "hole_masses_by_direction_mₑ": {"at 8° from the normal to the ac plane": 10, "at 11° from a": 12, "at 14° from the normal to the ab plane": 32}, "hole_density_of_states_mass_mₑ": 9.7, "effective_density_of_valence_states_at_300_K_per_cm3": 7.6e+20, "valence_top_at": "zone-boundary point k = (0.5, 0.5, 0)", "distance_to_the_next_valence_band_eV": 0.0}, "ground_state": {"method": "r²SCAN", "program": "dft", "energy_above_hull_meV_per_atom": 0, "magnetic_order": "none"}, "run_times": {"this_property": ["r²SCAN single point with band energies, 5 runs (18 atoms, 32 k-points): from 12 s (bands at 85 k-points) to 33 s (bands at 320 k-points) on 16 vCPUs (AMD EPYC), summing to 1.8 min.", "BoltzTraP2, band interpolation and Boltzmann transport (18 atoms, 13 bands, 607 irreducible k-points): 8 s on 4 vCPUs (AMD EPYC).", "Together these used 30 vCPU-minutes."]}}